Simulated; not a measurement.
{"formula": "NbV2Pd9", "space_group": "P4/mmm", "property": "magnetic ground state among collinear orders", "method": {"name": "r²SCAN", "program": "dft", "known_error": "On metals of V to Ni other than oxides and halides in our tests, it told rightly whether a magnet has a net moment or is an antiferromagnet in 82 of 96, made strong magnets' net moments 14% too large on average, and gave moments to 13 of 22 that have no magnetic order. Its competing phases and elements may have used any of our builds. Put on one zero, their energies agreed within 0.13 meV per atom in nine of ten, but about one magnetic run in fifty ended in another state."}, "notes": ["The moments are spins alone, and a site's is that within a sphere whose radius is about 0.4 of its atom's shortest bond.", "A label such as Pd2 counts that element's sites, in the structure's order.", "The polarisation is averaged over about 0.1 eV.", "Moments that are too large can reverse the polarisation's sign, as they do in iron.", "In our tests r²SCAN made most magnetic metals' net moments too large, a few by over half. A weak moment can be several times too large, and even a large one may not be real."], "caution": "Some of these results are doubtful; see the notes after them.", "structure": {"cell": {"a": 3.928, "c": 11.598}, "sites": [["Nb", "1a", 0, 0, 0], ["V", "2g", 0, 0, 0.342], ["Pd", "1c", 0.5, 0.5, 0], ["Pd", "2e", 0, 0.5, 0.5], ["Pd", "2h", 0.5, 0.5, 0.3325], ["Pd", "4i", 0, 0.5, 0.1661]], "relaxed_in": "r²SCAN", "starting_structure": "a calculated one from the Alexandria database"}, "values": {"magnetic_order": "ferromagnetic", "kind_of_order_is_decided_in_this_method": false, "net_moment_μB_per_formula_unit": 3.64, "magnetisation_T": 0.24, "site_moments_μB": {"V": 1.84, "Pd2": -0.08}, "spin_polarisation_at_fermi_level_percent": 81, "list_of_orders": [{"order": "spins opposed in none of the V–V pairs at 3.67 Å, none at 3.93 Å and all at 7.93 Å", "energy_meV_per_magnetic_atom": -16.5}, {"order": "spins opposed in all of the V–V pairs at 3.67 Å, all at 3.93 Å and all at 7.93 Å", "energy_meV_per_magnetic_atom": -11.4}, {"order": "spins opposed in all of the V–V pairs at 3.67 Å, all at 3.93 Å and none at 7.93 Å", "energy_meV_per_magnetic_atom": -10.1}, {"order": "parallel spins", "energy_meV_per_magnetic_atom": 0}]}, "ground_state": {"method": "r²SCAN", "program": "dft", "energy_above_hull_meV_per_atom": 15}, "notes_on_the_results": {"notes": ["By their coarse meshes of k-points, the list's energies can be several meV off.", "The magnetic order is undecided, since the lowest states are too close to rank with confidence. One of them has opposed spins and no net moment, and the values are for another.", "This is the lowest state found from 13 collinear starts. The list's distances and energies, per V, are from rougher runs with fewer k-points, on the structure relaxed from parallel spins. With the two compared states relaxed and with the full k-points, the best other state lies 2.1 meV per V higher. The list leaves out further states, from +10.7 up."]}}